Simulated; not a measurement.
{"conductor": "CuAl2 (θ phase)", "grain_boundary": "asymmetric 31° boundary (-5 -3 4)/(-3 2 1)", "guest": "S", "series": ["3.63 guests per nm² at the asymmetric 31° boundary (-5 -3 4)/(-3 2 1) of CuAl2 (θ phase)"], "method_of_the_energies": "Plane-wave PAW DFT in our DFT code, at 0 K, without vibrations or spin–orbit coupling. The periodic cell has 236 atoms, and two boundaries about 16 Å apart, which an inversion makes alike. r²SCAN relaxed its atoms (to 0.015 eV/Å, on a coarser mesh, and without the program's test for saddles) and its third vector. The energies are single points on a mesh of 18 k-points in the whole zone, in a single layer along the normal, with a Gaussian smearing of 0.15 eV extrapolated to none, and with the search for lower electronic states on. Those in PBEsol and RPBE are on r²SCAN's structures, scaled evenly to each method's own bulk volume. The plane waves fade out smoothly around 540 eV in r²SCAN, 510 eV in PBEsol and 510 eV in RPBE. The segregation energy is the mean cost of moving a guest to the boundary from the perfect crystal, so a negative one favours the boundary. In the perfect crystal the guest is taken as an added atom, and has the lowest of 1 form that r²SCAN relaxed, in holes that a learned potential proposed. That cell is fixed, and has 144 sites and 66 k-points. Any of the host's formula units that are gained or lost count at the bulk's energy. The clean boundary has the same cutoffs and k-points.", "method_of_the_resistance": "Landauer transmission at zero bias between two semi-infinite perfect crystals, from plane-wave PAW DFT in our DFT code, in r²SCAN, PBEsol and LAK (the meta-GGA of Lebeda, Aschebrock and Kümmel), all on one structure. The junction's potential comes from a slab of 346 atoms, with about 15 Å or more of each crystal, k-points that span 38 Å or more, a Gaussian smearing of 0.1 eV and no search for lower electronic states. Each crystal's potential comes from a bulk run of its own. The plane waves fade out smoothly around 540 eV in r²SCAN, 510 eV in PBEsol and 570 eV in LAK. The conductance per area, G, is averaged over the electrons' energies at 300 K, with the atoms at rest, and is summed over 42 inequivalent k-points in r²SCAN, on a fixed mesh of 10×8. With G₁ and G₂ the perfect crystals' ballistic conductances, the specific resistance is 1/G − (1/G₁ + 1/G₂)/2, a formula that takes the arriving electrons' directions to be randomised. 1 fΩ m² is 10⁻¹⁵ Ω m². The junction is one boundary of the periodic cell, cut midway to the next on each side, and not relaxed again. The program's second, refined self-consistent run was left out.", "structure_found_by": "The clean boundary is the lowest that r²SCAN relaxed after a search on learned potentials. Each of its repeats was given 4 guests. 4 independent searches, and one more from their best, made 9,260 trials on the learned NEP89 and PET-MAD-XS, many with annealing, that varied the guests' places and the host's atoms. The learned PET-MAD ranked the best, and another learned potential annealed the lowest again. r²SCAN relaxed 20 candidates, and this is the lowest that ended soundly, as the relaxation's mesh ranked them. No larger repeat was tried, and the search kept the boundary to a layer about 10 Å thick. The host could rebuild, so the added resistance includes any change of the host's own form, and the segregation energy any gain that the clean boundary's search had missed.", "tests": "For three lone O and C atoms at such boundaries in Ru and Cu, finer meshes at the boundary changed the segregation energy by at most 0.025 eV (2.5%). A finer sum over k-points, with 15 Å of each crystal in place of 11, changed the added resistance by at most 3% of itself. Thicker grains weren't tested with a guest. Without one, grains about 1.7 times as thick changed the resistance by 7% in MoSi2, by 4% in Cu and by under 2% in seven other conductors. On 15 ordered grain boundaries in 11 conductors, 25 Å of each crystal in the slab changed the resistance by at most 0.5%. As a second code, SIESTA with TBtrans repeated 21 of our smaller general boundaries and faults in PBEsol, on the same structures and by the same formula. Of those, 9 had guests, and all were drawn at random. Our DFT code's whole resistance differed from SIESTA's by a median 0.9%, and by at most 19%.", "lab_check": "We found no usable measurement of what a known amount of an impurity adds to a boundary's resistance. On elemental metals' clean boundaries this method missed its lab check, as in earlier studies, since real polycrystals resisted up to several times as much. These energies haven't been compared with measurements.", "geometry": {"chosen": "At random, from the boundaries with unlike planes on the two sides that fit a small periodic cell, are turned by over 15° and lie over 10° from a symmetric one. It stands for a general boundary, but isn't a draw from a real film's.", "lower grain": {"plane": "(-5 -3 4)", "along_x": "[1 -3 -1]"}, "upper grain": {"plane": "(-3 2 1)", "along_x": "[-1 -1 -1]"}, "disorientation_deg": 31, "that_smallest_equivalent_rotation's_axis_from_the_boundary's_normal_deg": 90, "largest_strain_of_either_grain_in_the_plane_percent": 0.4, "r²SCAN_lattice_constants_A": [6.001, 6.001, 4.8]}, "doubts": ["Some of these results are doubtful; see the notes after them."], "guests_per_nm2": 3.63, "segregation_energy_eV": {"r²SCAN": -1.27, "PBEsol": -1.1, "RPBE": -1.02}, "resistance": {"r²SCAN": {"specific_resistance_fOhm_m2": 1.52, "conductance_per_fOhm_m2": 0.3881, "perfect_crystal's_ballistic_conductance_per_fOhm_m2": {"lower grain": 0.962, "upper grain": 0.933}, "percent_of_channels_reflected": {"lower grain": 59.6, "upper grain": 58.4}, "percent_that_must_reflect_for_want_of_a_channel_at_the_same_wavevector_of_this_cell": {"lower grain": 7.0, "upper grain": 4.0}, "change_in_the_resistance_on_every_other_k_point_percent": -0.5}, "PBEsol": {"specific_resistance_fOhm_m2": 1.41, "conductance_per_fOhm_m2": 0.4105, "perfect_crystal's_ballistic_conductance_per_fOhm_m2": {"lower grain": 0.995, "upper grain": 0.964}, "percent_of_channels_reflected": {"lower grain": 58.7, "upper grain": 57.4}, "percent_that_must_reflect_for_want_of_a_channel_at_the_same_wavevector_of_this_cell": {"lower grain": 6.0, "upper grain": 3.0}, "change_in_the_resistance_on_every_other_k_point_percent": -0.2}, "LAK": {"specific_resistance_fOhm_m2": 1.59, "conductance_per_fOhm_m2": 0.3753, "perfect_crystal's_ballistic_conductance_per_fOhm_m2": {"lower grain": 0.944, "upper grain": 0.915}, "percent_of_channels_reflected": {"lower grain": 60.2, "upper grain": 59.0}, "percent_that_must_reflect_for_want_of_a_channel_at_the_same_wavevector_of_this_cell": {"lower grain": 7.0, "upper grain": 4.0}, "change_in_the_resistance_on_every_other_k_point_percent": -0.3}}, "its_range_across_methods_as_percent_of_their_mean": 11.5, "resistivity_that_one_such_boundary_across_a_line_every_10_nm_would_add_uOhm_cm": {"r²SCAN": 15.2, "PBEsol": 14.1, "LAK": 15.9}, "the_clean_boundary": {"r²SCAN_energy_J_m2": 0.49, "specific_resistance_fOhm_m2": {"r²SCAN": 0.999, "PBEsol": 0.932, "LAK": 1.03}}, "added_resistance": {"fOhm_m2": {"r²SCAN": 0.522, "PBEsol": 0.483, "LAK": 0.554}, "as_percent_of_the_clean": {"r²SCAN": 52.2, "PBEsol": 51.9, "LAK": 53.6}, "agreement": "Every method has the resistance rise.", "fOhm_m2_on_every_other_k_point": {"r²SCAN": 0.507, "PBEsol": 0.465, "LAK": 0.544}}, "the_boundary": {"about": "In r²SCAN, against the perfect crystal with as many atoms. An atom is disturbed if its dozen or so nearest neighbours lie, as a root mean square, over 0.24 Å from their places on either side, where one of the wrong element counts as missing. Those counts, the distances and the holes are of the host's atoms alone. A guest's neighbours reach to 1.25 times its shortest bond to another element, allowing for the atoms' sizes.", "guests": [{"height_over_the_boundary's_plane_A": -1.0, "neighbours_A": [["Al", 2.31], ["Al", 2.35], ["Al", 2.43], ["Al", 2.52]], "Voronoi_volume_A3": 20.2}, {"height_over_the_boundary's_plane_A": 0.6, "neighbours_A": [["Al", 2.29], ["Al", 2.4], ["Al", 2.42], ["Cu", 2.82]], "Voronoi_volume_A3": 18.7}, {"height_over_the_boundary's_plane_A": 0.5, "neighbours_A": [["Al", 2.27], ["Al", 2.3], ["Al", 2.34]], "Voronoi_volume_A3": 21.9}, {"height_over_the_boundary's_plane_A": -0.5, "neighbours_A": [["Al", 2.32], ["Al", 2.36], ["Al", 2.36], ["Al", 2.55]], "Voronoi_volume_A3": 18.3}], "the_guest_in_the_bulk": {"sort": "an added atom", "neighbours_A": [["Al", 2.28], ["Al", 2.28], ["Al", 2.28], ["Al", 2.28]], "Voronoi_volume_A3": 15.2}, "host's_atoms_gained_by_each_repeat": -3, "with_the_guests": {"repeat's_area_A2": 110.3, "excess_volume_A3_per_A2": 0.92, "disturbed_atoms_per_nm2": 47.2, "thickness_of_their_layer_A": 9.6, "change_in_pairs_within_2.96_A_per_nm2": {"Al–Al": 10.9, "Al–Cu": -7.3, "Cu–Cu": 2.7}, "shortest_distances_A": {"Al–Al": {"here": 2.6, "in_the_bulk": 2.7}, "Al–Cu": {"here": 2.38, "in_the_bulk": 2.56}, "Cu–Cu": {"here": 2.38, "in_the_bulk": 2.4}}, "roomiest_hole's_distance_to_its_atoms_A": {"here": 3.02, "in_the_bulk": 1.85}}, "clean": {"repeat's_area_A2": 110.3, "excess_volume_A3_per_A2": 0.05, "disturbed_atoms_per_nm2": 42.6, "thickness_of_their_layer_A": 7.5, "change_in_pairs_within_2.96_A_per_nm2": {"Al–Al": 19.9, "Al–Cu": -2.7, "Cu–Cu": -0.9}, "shortest_distances_A": {"Al–Al": {"here": 2.62, "in_the_bulk": 2.7}, "Al–Cu": {"here": 2.34, "in_the_bulk": 2.56}, "Cu–Cu": {"here": 2.35, "in_the_bulk": 2.4}}, "roomiest_hole's_distance_to_its_atoms_A": {"here": 2.13, "in_the_bulk": 1.85}}}, "structure": {"repeat_in_the_plane_A": [[9.7691, 0.0, 0.0], [3.799, 11.289, 0.0]], "lower_crystal": {"fills_the_heights_below_A": 0.0, "vectors_A": [[-9.7691, 0.0, 0.0], [-3.799, -11.289, 0.0], [3.1029, 3.6834, 0.7826]], "atoms_A": [["Cu", 4.945, 4.665, 0.39], ["Cu", 4.364, 6.385, 1.958], ["Al", 1.897, 4.62, -2.565], ["Al", 6.161, 6.907, 0.218], ["Al", 4.988, 5.257, -2.099], ["Al", 3.07, 6.271, -0.249]]}, "atoms_between_A": [["Al", 10.499, 5.021, 0.232], ["Al", 6.173, 6.898, 0.235], ["Cu", 11.728, 10.311, 0.381], ["Cu", 4.937, 4.662, 0.399], ["Al", 6.191, 9.958, 0.535], ["Al", 10.511, 8.076, 0.566], ["Al", 9.265, 10.587, 0.998], ["Al", 3.845, 8.71, 1.031], ["Cu", 1.253, 2.694, 1.171], ["Cu", 8.061, 8.345, 1.182], ["Al", 5.466, 2.342, 1.302], ["Al", 9.815, 0.448, 1.356], ["Al", 8.546, 2.973, 1.726], ["Al", 3.142, 1.081, 1.825], ["Cu", 4.355, 6.394, 1.954], ["Cu", 7.35, 0.733, 1.96], ["Al", 8.551, 6.027, 2.086], ["Al", 3.141, 4.142, 2.125], ["Al", 11.677, 6.654, 2.558], ["Al", 6.203, 4.781, 2.595], ["Cu", 10.435, 4.446, 2.673], ["Cu", 7.474, 10.065, 2.75], ["Al", 11.697, 9.715, 2.888], ["Al", 6.246, 7.83, 2.906], ["Al", 5.017, 10.346, 3.367], ["Al", 9.336, 8.47, 3.395], ["Cu", 6.741, 2.464, 3.487], ["Cu", 3.799, 8.115, 3.521], ["Al", 1.23, 2.111, 3.634], ["Al", 5.576, 0.209, 3.712], ["Al", 4.28, 2.738, 4.119], ["Al", 8.663, 0.791, 4.154], ["Cu", 9.855, 6.147, 4.275], ["Al", 8.573, 3.997, 4.312], ["Cu", 3.13, 0.507, 4.334], ["Al", 4.279, 5.81, 4.449], ["Al", 1.939, 4.52, 4.871], ["Al", 7.352, 6.424, 4.914], ["Cu", 6.123, 4.185, 5.08], ["Cu", 12.965, 9.856, 5.109], ["Al", 11.688, 7.654, 5.164], ["Al", 7.419, 9.43, 5.239], ["Al", 10.505, 10.089, 5.73], ["Al", 5.056, 8.269, 5.814], ["Cu", 2.439, 2.289, 5.859], ["Cu", 9.252, 7.835, 5.872], ["Al", 6.973, 1.889, 5.9], ["Al", 5.081, 11.232, 6.047], ["Al", 9.717, 2.425, 6.161], ["Cu", 5.455, 5.941, 6.682], ["Al", 3.943, 0.463, 6.699], ["Al", 9.921, 5.498, 6.743], ["Al", 4.379, 3.712, 6.821], ["Al", 7.616, 4.258, 7.028], ["Al", 2.911, 6.267, 7.13], ["Al", 12.765, 8.994, 7.419], ["Cu", 8.735, 9.637, 7.47], ["Al", 7.411, 7.41, 7.479], ["S", 5.569, 1.705, 7.778], ["Al", 1.953, 3.579, 7.881], ["Al", 6.275, 9.861, 8.122], ["Al", 10.35, 7.897, 8.188], ["S", 12.614, 11.165, 8.326], ["Cu", 4.96, 7.721, 8.478], ["Al", 10.312, 11.025, 8.846], ["Cu", 8.587, 5.585, 8.923], ["Al", 6.125, 5.35, 9.0], ["Cu", 3.74, 5.153, 9.067], ["Cu", 10.994, 5.525, 9.084], ["S", 2.211, 1.767, 9.282], ["S", 8.348, 2.82, 9.422], ["Cu", 2.615, 7.457, 9.621], ["Al", 9.88, 1.193, 9.916], ["Al", 8.483, 9.47, 10.002], ["Cu", 7.223, 7.316, 10.009], ["Al", 3.671, 9.581, 10.143], ["Cu", 6.066, 9.323, 10.641], ["Cu", 10.969, 9.187, 10.683], ["Al", 9.688, 7.014, 10.743], ["Al", 4.818, 7.025, 10.871], ["Al", 9.708, 4.138, 10.899], ["Al", 4.895, 4.018, 10.981], ["Al", 2.438, 5.287, 11.274], ["Cu", 9.801, 11.215, 11.324], ["Al", 7.199, 2.18, 11.459], ["Al", 7.232, 5.327, 11.511], ["Al", 2.341, 2.066, 11.601], ["Cu", 4.85, 11.12, 11.68], ["Al", 7.373, 10.918, 12.144], ["Cu", 4.813, 1.845, 12.216], ["Al", 12.138, 10.942, 12.224], ["Cu", 9.682, 1.859, 12.327], ["Al", 12.209, 7.835, 12.386], ["Al", 7.33, 7.899, 12.479], ["Al", 9.727, 9.107, 12.888], ["Al", 4.802, 9.045, 12.977], ["Cu", 3.528, 3.736, 13.026], ["Cu", 8.435, 3.787, 13.049], ["Al", 9.682, 6.029, 13.205], ["Al", 4.836, 5.935, 13.256], ["Al", 6.021, 3.464, 13.786], ["Al", 10.879, 3.505, 13.789], ["Cu", 2.364, 5.716, 13.804], ["Al", 6.04, 0.411, 13.903], ["Cu", 7.274, 5.728, 13.957], ["Al", 1.155, 0.419, 14.07], ["Al", 3.542, 1.634, 14.45], ["Al", 8.392, 1.649, 14.496], ["Cu", 10.967, 7.664, 14.645], ["Cu", 6.067, 7.665, 14.684], ["Al", 7.321, 9.904, 14.685], ["Al", 12.221, 9.888, 14.708], ["Al", 3.615, 7.363, 15.325], ["Al", 8.524, 7.412, 15.352], ["Cu", 9.786, 9.616, 15.382], ["Cu", 4.868, 9.577, 15.461], ["Al", 3.661, 4.296, 15.508], ["Al", 8.534, 4.288, 15.578]], "upper_crystal": {"fills_the_heights_above_A": 15.813, "vectors_A": [[-4.8846, 0.0, 0.0], [1.0856, -11.289, 0.0], [-2.3837, 3.8727, 1.57]], "atoms_A": [["Cu", 10.966, 7.654, 14.636], ["Cu", 9.777, 9.593, 15.419], ["Al", 8.544, 4.301, 15.563], ["Al", 9.698, 9.074, 12.922], ["Al", 9.717, 6.008, 13.138], ["Al", 8.525, 7.367, 15.348]]}}, "notes_on_the_results": {"doubts": ["The host has changed its form, which the added resistance includes. With the guests taken out again, r²SCAN relaxes it to 2.61 eV a repeat above the clean form, where it has 1.21 fΩ m² against the clean form's 0.999.", "Fewer than two of the independent searches ended on a form that r²SCAN puts within 0.03 J/m² of this one, so a lower one may well exist."]}, "run_times": ["search for the boundary's low forms, on the learned potentials NEP89, PET-MAD-XS and PET-MAD, 5 runs: 5,667 to 5,749 s each on 32 vCPUs (AMD EPYC).", "anneals by molecular dynamics, and relaxations with a learned potential, and not DFT, 2 runs (236 to 242 atoms): 670 to 696 s each on one shared H100.", "r²SCAN relaxation of a form of the boundary, in our DFT code, 20 runs (236 to 242 atoms): 157 to 717 s each on 16 vCPUs (AMD EPYC, AMD EPYC 9755, AMD EPYC 9R45, Intel Xeon, Intel Xeon 6975P-C).", "r²SCAN single points of the grains' perfect crystals, in our DFT code (6 atoms): 6 s on one H200.", "r²SCAN relaxation of the clean boundary, in our DFT code (234 atoms): 15 s on one H200.", "relaxations of the guest in the perfect crystal's holes, on the learned potential PET-MAD (145 atoms): 258 s on 32 vCPUs (AMD EPYC).", "r²SCAN relaxation of the guest in the perfect crystal, in our DFT code (145 atoms): 9 s on one H100.", "r²SCAN single point of the perfect supercell, in our DFT code, 2 runs (144 atoms): 9 to 60 s each on one H200.", "r²SCAN single point of the guest in the perfect crystal, in our DFT code (145 atoms): 58 s on one H100.", "PBEsol relaxation of the bulk, in our DFT code (6 atoms): 36 s on 16 vCPUs (AMD EPYC).", "PBEsol single point of the guest in the perfect crystal, in our DFT code (145 atoms): 33 s on one H100.", "PBEsol single point of the perfect supercell, in our DFT code (144 atoms): 23 s on one H200.", "RPBE relaxation of the bulk, in our DFT code (6 atoms): 35 s on 16 vCPUs (AMD EPYC).", "RPBE single point of the guest in the perfect crystal, in our DFT code (145 atoms): 36 s on one H100.", "RPBE single point of the perfect supercell, in our DFT code (144 atoms): 26 s on one H200.", "r²SCAN single point of the bicrystal with its guests, in our DFT code (236 atoms): 57 s on one H100.", "r²SCAN single points of the grains' perfect crystals, in our DFT code (6 atoms): 16 s on one H100.", "PBEsol single point of the bicrystal with its guests, in our DFT code (236 atoms): 30 s on one H100.", "PBEsol single points of the grains' perfect crystals, in our DFT code (6 atoms): 13 s on one H100.", "RPBE single point of the bicrystal with its guests, in our DFT code (236 atoms): 29 s on one H100.", "RPBE single points of the grains' perfect crystals, in our DFT code (6 atoms): 15 s on one H100.", "r²SCAN single point of the bicrystal, in our DFT code (234 atoms): 45 s on one H100.", "PBEsol single point of the bicrystal, in our DFT code (234 atoms): 30 s on one H100.", "RPBE single point of the bicrystal, in our DFT code (234 atoms): 33 s on one H100.", "r²SCAN transmission in our DFT code, 3 runs (342 to 346 atoms): 145 to 157 s each on one H100.", "PBEsol transmission in our DFT code, 2 runs (345 to 346 atoms): 131 to 132 s each on one H100.", "LAK transmission in our DFT code, 2 runs (345 to 346 atoms): 161 to 169 s each on one H100.", "r²SCAN relaxation of the boundary with its guests taken out again, in our DFT code (228 atoms): 19 s on one H100."]}